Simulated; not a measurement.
{"property": "core-level binding energies and their shifts (XPS)", "surface": "α-cristobalite SiO₂(101) with 4.9 single silanols per nm²", "species": "InMe2(OiPr) (isopropoxodimethylindium), adsorbed whole. Its In is bonded to 1 O of the surface. It accepts 2 hydrogen bonds.", "structure_from": "r²SCAN+rVV10 in our DFT code relaxed it, after a search with a learned potential. It's the lowest structure found in which the adsorbate stays whole, but the search also met a lower product of a reaction. In that functional it lies at -1.72 eV from the clean slab and the free adsorbate.", "series": ["Core levels after adsorption of compounds of In on α-cristobalite SiO₂(101) with 4.9 single silanols per nm², changing the ligands", "Core levels after adsorption of the compounds MMe2(OiPr) on α-cristobalite SiO₂(101) with 4.9 single silanols per nm², changing the central atom M", "Core levels after adsorption of InMe2(OiPr) on the metals, nitrides and oxides that meet in selective deposition, changing the surface"], "slab": "The slab was cut from the bulk crystal, with two sheets of tetrahedra. Its lowest layers are held at the bulk's places, and their cut bonds are capped with H. Its top was annealed with the learned potential PET-MAD-S 1.6, and r²SCAN+rVV10 then chose among several forms. Here its cell has 65 O, 32 Si, 29 H, In and 5 C in all, on 1.63 nm², which makes 0.61 of the added species per nm².", "definition": "A binding energy is the energy that takes one electron out of that atom's core shell, with the other electrons relaxed and the nuclei held, as in the main line of an X-ray photoelectron spectrum (XPS). It counts from the clean face's vacuum level, with the substrate's own lines held where they are on the clean face, as spectra are aligned in practice. A measured spectrum counts from the sample's Fermi level, and so lies several eV lower, so it's the distances between the lines here, the substrate's included, that compare with one. A shift is this line less the other, so that a positive one is a higher binding energy. Its initial-state part is the change in the depth of the shell's Kohn–Sham level without a hole, and its final-state part is the rest, which is negative where the hole is better screened. Satellites, multiplets and vibrations are left out.", "method": "Plane-wave PAW DFT in VASP 6.6.1, in r²SCAN, HSE06 and PBEsol, all on that one structure, with a cutoff of 450 eV, real-space projectors, Gaussian smearing of 0.05 eV, the Γ point, and the Coulomb kernel cut off across the vacuum. The PAW files are O, Si_GW, H, In_d and C. Each energy is the difference of two self-consistent total energies, with and without the hole (ΔSCF). The hole is spherical and has no spin, and the rest of the core is frozen. The runs have no spin. The electron leaves the slab. Our own classical correction turns the thin slab, with a hole in every cell, into a thick solid with one hole. It treats the hole as a charge in a layered dielectric (after Komsa and Pasquarello, Phys. Rev. Lett. 110, 095505, 2013), whose permittivity is the slab's own answer to a field in r²SCAN. With a hole the bands' fillings are held, with few or no empty bands, so VASP's warnings of too few bands and of their order are expected. The energy is minimised until a step gains under 3 meV, or for at most 16 steps (twice, if those still gain over 30), in PBEsol from the ground state's orbitals, and then in each other functional from the last one's. That aims at the state which grows out of the ground state, though where the hole pulls an empty level down, electrons can drift into it. Charges are Bader's, from critic2, and count the hole's own. They're only a rough guide to a shift, since a hole makes its atom's basin swell, and the border between two atoms of one element moves easily. So a species' gain of Bader electrons overstates what the hole draws from the slab, most of all where its atom is bonded to the surface. A bond here is a distance within about 0.4 Å of the sum of two covalent radii.", "scale": "The calculation gives only differences, so each functional is made to match one measured line of each element, which no shift depends on: In 3d5/2 at 443.9 eV from the Fermi level in indium (as given by the X-Ray Data Booklet), with HSE06 made to match r²SCAN on InMe3 gas instead; O 1s at 539.9 eV in H2O gas (as given by Ozaki et al., 2016); C 1s at 290.84 eV in CH4 gas (as given by Wang and Chong, 2025); Si 2p3/2 at 107.1 eV in SiH4 gas (our estimate from the 107.3 eV that Ozaki et al., 2016 give for Si 2p, which we take for the doublet's centre). ", "known_errors": "Our lab check was on OH, water and small molecules on oxides, half of them on TiO₂. r²SCAN missed 14 measured shifts between two lines of one element in one sample by 0.30 eV on average, or 11% of their mean size (HSE06 by 0.31 eV and PBEsol by 0.29 eV), and by 1.1 at most, and had the right sign in 14 of the 14 of 0.2 eV or more. It missed 4 distances between lines of unlike elements by 0.34 eV on average, or 0.16% (HSE06 by 0.26 eV and PBEsol by 0.53 eV), and by 0.5 at most. That met our own marks. It had no case like this one, with such a species on this sort of substrate, so these values' errors may be larger. The scale of In is set in a metallic crystal, and carries over to other materials less well. On such scales r²SCAN's binding energies of gases were off from measurements by -0.1 to +0.1 eV for Sn, -1.2 to -0.3 eV for Ti, -1.1 to -0.3 eV for Cr, +0.3 to +0.4 eV for Fe and +0.2 to +0.9 eV for Co (at most 0.3%), and no other element was tested. A distance between such a line and another element's has that error too, and shifts between like compounds should be surer. On the molecules by which we chose the PAW files, r²SCAN's shifts differed on average from those of all-electron PySCF, whose whole core relaxes, by 0.04 eV for In (2%; 3 molecules; 0.08 eV in the final-state part alone), 0.03 eV for O (2%; 8 molecules; 0.05 eV in the final-state part alone), 0.05 eV for C (1%; 10 molecules; 0.03 eV in the final-state part alone) and 0.18 eV for Si (7%; 6 molecules; 0.11 eV in the final-state part alone). In tests on a few insulators and semiconductors, a line moved by 0.03 eV on average and 0.16 at most with the holes twice as far apart, at the same coverage (21 holes, in PBEsol); by 0.03 eV on average and 0.10 at most with a thicker slab (9 holes, in PBEsol); by 0.01 eV on average and 0.08 at most with a finer k-mesh (15 holes, in PBEsol); by 0.03 eV on average and 0.13 at most with a cutoff of 600 eV and exact projectors (9 holes, in r²SCAN). Between our thin slabs of one compound, the distance of the substrate's own lines from each other varies by up to about 0.4 eV (0.7 in SrTiO₃). No shift of a surface species from a free molecule was checked against measurements, and such a one also has the error of the face's vacuum level. The lines are for this coverage, and include the field of the species in the other cells. In three PBEsol tests outside metals, a quarter of the coverage moved a line by 0.14 to 0.37 eV, or 14 to 27% of the species' change to the vacuum level. A line also depends on its structure: bonds 0.02 Å shorter moved one molecule's Hf 4f by 0.22 eV.", "substrate": {"about": "Its own lines are of a hole on one atom near the clean slab's middle, which is only 4 Å under its outermost atoms, moved by their initial-state shifts to the mean of that element's atoms there.", "binding_energy_eV": {"Si 2p3/2": {"r²SCAN": 108.64, "HSE06": 108.69, "PBEsol": 108.4}, "O 1s": {"r²SCAN": 537.97, "HSE06": 537.95, "PBEsol": 537.94}}, "electronic_permittivity_in_the_slab's_middle_in_r²SCAN": 2.2, "change_of_the_vacuum_level_from_the_clean_face's_in_r²SCAN_eV": -0.51}, "lines": [{"line": "In 3d5/2", "atom": "In1", "which_is": "In in InMe2(OiPr), bonded to 2 C and O, and to O of the surface", "atoms_like_it_with_itself": 1, "bond_lengths_ang": {"C": [2.14, 2.14], "O": [2.16], "surface O": [2.37]}, "height_over_the_clean_face's_outermost_heavy_atom_ang": 1.9, "binding_energy_eV": {"r²SCAN": 450.61, "HSE06": 450.62, "PBEsol": 450.54}, "shifts": [{"from": "free InMe2(OiPr)'s In bonded to O and 2 C", "eV": {"r²SCAN": -0.11, "PBEsol": -0.14}, "initial-state_part_in_r²SCAN_eV": 0.53, "final-state_part_in_r²SCAN_eV": -0.64}], "in_r²SCAN": {"bader_charge_without_and_with_the_hole_e": [1.39, 1.79], "species'_gain_of_bader_electrons_with_the_hole": 0.11, "correction_for_the_hole's_images_already_included_eV": 2.26}}, {"line": "O 1s", "atom": "O2", "which_is": "O in InMe2(OiPr), bonded to C and In", "atoms_like_it_with_itself": 1, "bond_lengths_ang": {"C": [1.44], "In": [2.16]}, "hydrogen_bonds": ["accepted from O, 1.59 Å from the H", "accepted from O, 1.55 Å from the H"], "height_over_the_clean_face's_outermost_heavy_atom_ang": 1.4, "binding_energy_eV": {"r²SCAN": 536.57, "HSE06": 536.53, "PBEsol": 536.73}, "shifts": [{"from": "the substrate's own line", "eV": {"r²SCAN": -1.4, "HSE06": -1.42, "PBEsol": -1.21}, "initial-state_part_in_r²SCAN_eV": -0.66, "final-state_part_in_r²SCAN_eV": -0.74}, {"from": "free InMe2(OiPr)'s O bonded to C and In", "eV": {"r²SCAN": 0.82, "HSE06": 0.83, "PBEsol": 0.79}, "initial-state_part_in_r²SCAN_eV": 1.41, "final-state_part_in_r²SCAN_eV": -0.59}], "in_r²SCAN": {"bader_charge_without_and_with_the_hole_e": [-1.21, -0.73], "species'_gain_of_bader_electrons_with_the_hole": 0.15, "correction_for_the_hole's_images_already_included_eV": 2.24}}, {"line": "C 1s", "atom": "C3", "which_is": "C in InMe2(OiPr), bonded to 3 H and In", "atoms_like_it_with_itself": 2, "bond_lengths_ang": {"H": [1.09, 1.09, 1.09], "In": [2.14]}, "height_over_the_clean_face's_outermost_heavy_atom_ang": 1.2, "binding_energy_eV": {"r²SCAN": 289.33, "HSE06": 289.37, "PBEsol": 289.41}, "shifts": [{"from": "free InMe2(OiPr)'s C bonded to 3 H and In", "eV": {"r²SCAN": -0.47, "HSE06": -0.48, "PBEsol": -0.5}, "initial-state_part_in_r²SCAN_eV": 0.25, "final-state_part_in_r²SCAN_eV": -0.72}], "in_r²SCAN": {"bader_charge_without_and_with_the_hole_e": [-0.43, -1.23], "species'_gain_of_bader_electrons_with_the_hole": 0.07, "range_of_the_like_atoms'_initial-state_shifts_from_this_one_eV": [0.0, 0.15], "correction_for_the_hole's_images_already_included_eV": 2.22}}, {"line": "C 1s", "atom": "C4", "which_is": "C in InMe2(OiPr), bonded to H, O and 2 C", "atoms_like_it_with_itself": 1, "bond_lengths_ang": {"H": [1.1], "O": [1.44], "C": [1.52, 1.52]}, "height_over_the_clean_face's_outermost_heavy_atom_ang": 2.5, "binding_energy_eV": {"r²SCAN": 291.81, "HSE06": 291.85, "PBEsol": 291.83}, "shifts": [{"from": "free InMe2(OiPr)'s C bonded to H, O and 2 C", "eV": {"r²SCAN": 0.48, "HSE06": 0.48, "PBEsol": 0.42}, "initial-state_part_in_r²SCAN_eV": 1.05, "final-state_part_in_r²SCAN_eV": -0.57}], "in_r²SCAN": {"bader_charge_without_and_with_the_hole_e": [0.52, -0.57], "species'_gain_of_bader_electrons_with_the_hole": 0.08, "correction_for_the_hole's_images_already_included_eV": 2.31}}, {"line": "C 1s", "atom": "C5", "which_is": "C in InMe2(OiPr), bonded to 3 H and C", "atoms_like_it_with_itself": 2, "bond_lengths_ang": {"H": [1.09, 1.09, 1.09], "C": [1.52]}, "height_over_the_clean_face's_outermost_heavy_atom_ang": 2.1, "binding_energy_eV": {"r²SCAN": 290.11, "HSE06": 290.13, "PBEsol": 290.11}, "shifts": [{"from": "free InMe2(OiPr)'s C bonded to 3 H and C (the mean of 2 such atoms, at 289.98 eV in r²SCAN, which lie from 289.88 to 290.08)", "eV": {"HSE06": 0.15, "PBEsol": 0.07}, "initial-state_part_in_r²SCAN_eV": 0.75, "final-state_part_in_r²SCAN_eV": -0.62}], "in_r²SCAN": {"bader_charge_without_and_with_the_hole_e": [0.02, -1.11], "species'_gain_of_bader_electrons_with_the_hole": 0.06, "range_of_the_like_atoms'_initial-state_shifts_from_this_one_eV": [0.0, 0.35], "correction_for_the_hole's_images_already_included_eV": 2.28}}, {"line": "O 1s", "atom": "O6", "which_is": "surface O bonded to H and Si, and to In of the species", "atoms_like_it_with_itself": 1, "bond_lengths_ang": {"H": [0.97], "Si": [1.66], "species In": [2.37]}, "height_over_the_clean_face's_outermost_heavy_atom_ang": 0.1, "binding_energy_eV": {"r²SCAN": 539.25, "HSE06": 539.24, "PBEsol": 539.15}, "shifts": [{"from": "the substrate's own line", "eV": {"r²SCAN": 1.27, "HSE06": 1.29, "PBEsol": 1.21}, "initial-state_part_in_r²SCAN_eV": 1.1, "final-state_part_in_r²SCAN_eV": 0.17}], "in_r²SCAN": {"bader_charge_without_and_with_the_hole_e": [-1.47, -0.93], "correction_for_the_hole's_images_already_included_eV": 2.1}}], "agreement_of_the_functionals": {"shifts_whose_sign_they_agree_on": 6, "shifts_whose_sign_they_disagree_on": 0, "other_shifts_within_0.1_eV_of_zero_in_one_or_more": 1, "their_mean_span": "0.08 eV, or 12% of the shifts' mean size"}, "clean_face's_top_atoms'_binding_energies_in_r²SCAN_eV": ["O bonded to H and Si, 0.3 Å deep: 538.52", "O bonded to 2 Si, 1.3 Å deep: 538.13", "O bonded to 2 Si, 1.9 Å deep: 538.04", "O bonded to 2 Si, 2.9 Å deep: 537.98"], "structure": {"about": "In Å, with z along the outward normal. The atoms with lines are numbered, and the rest of the species and the slab's nearest atoms follow.", "cell_ang": [[12.857, 0.0, 0.0], [-2.052, 12.692, 0.0], [0.0, 0.0, 23.0]], "atoms": ["In1 0.00 0.00 0.00", "O2 -2.10 0.04 -0.50", "C3 0.74 1.89 -0.67", "C4 -2.93 -0.25 0.64", "C5 -4.39 -0.33 0.23", "O6 0.80 -1.30 -1.81", "C 0.20 -1.63 1.38", "H -0.20 -1.37 2.36", "H -0.36 -2.48 0.99", "H 1.25 -1.90 1.48", "H 0.36 2.09 -1.67", "H 1.82 1.91 -0.69", "H 0.37 2.67 0.00", "C -2.73 0.82 1.71", "H -4.77 0.65 -0.05", "H -4.52 -1.02 -0.61", "H -4.99 -0.70 1.06", "H -2.63 -1.23 1.04", "H -2.97 1.80 1.30", "H -1.70 0.84 2.07", "H -3.37 0.63 2.57", "H 0.59 -2.24 -1.79", "H -2.68 1.23 -1.29", "H -2.42 -1.12 -1.54", "Si 1.03 -0.62 -3.30", "H -5.28 1.64 -1.92", "O -3.18 1.96 -1.79", "O -2.59 -1.97 -2.02", "O -0.28 0.25 -3.63", "O 2.31 0.34 -3.18", "O 1.19 -1.80 -4.39", "O -6.21 1.60 -2.19", "O -1.47 3.57 -3.14", "O 1.05 3.70 -3.86", "O -5.68 -0.51 -3.74", "O 2.84 4.77 -2.17", "Si -0.42 4.32 -4.11", "O 1.06 -4.72 -2.20", "Si -2.76 2.59 -3.20", "O 3.43 2.71 -3.75", "O 3.38 -2.98 -3.62", "Si 2.59 4.09 -3.63"]}, "run_times": ["the ground state of a slab in VASP, in PBEsol and then r²SCAN and then HSE06, with its answer to a field (132 atoms): 1,098 s on 16 vCPUs (Intel Xeon).", "a core hole of a slab in VASP, in PBEsol and then r²SCAN and then HSE06, 6 runs (132 atoms): 716 to 1,067 s each on 16 vCPUs (AMD EPYC, Intel Xeon)."]}